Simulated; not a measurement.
{"formula": "K2Zr(BO3)2", "space_group": "R-3m", "property": "point defect", "of": {"defect": "interstitial H"}, "method": {"name": "HSE06 supercell at one k-point, with the atoms held where r²SCAN left them after a search in PBEsol, and corrected for its size", "program": "VASP 6.6.1, with our DFT code for the band gap and the permittivities, and pydefect 0.10.1 for the correction", "known_error": "Hydrogen's levels were 0.09 eV from measured ones on average in eight semiconductors, though in wide gaps it came out deep where a shallow state is also seen."}, "notes": ["Charges from +1 to −1 were calculated, in a supercell of 66 atoms whose images lie 10.0 Å apart. There, at one mean-value k-point, away from Γ, VASP relaxed nine defect structures with PBEsol, and then, with r²SCAN, the best at each charge that the defect held. A relaxation stops, often at its first step in the second functional, once it is predicted to gain under 4 meV more in the first or 8 meV in the second, and that gain is counted. One that runs out of steps may have up to 50 meV left. The size correction (after Kumagai and Oba) uses a static permittivity of 7.7 to 9.7 by axis.", "Only its likeliest places were calculated, so a lower one may have been missed. Only the nearest neighbours are listed, so longer bonds may be left out.", "The remaining notes are on the crystal's structure and ground state.", "The gap in r²SCAN is typically 20 to 30% too narrow, by our tests."], "caution": "Some of these results are doubtful; see the notes after them.", "structure": {"cell": {"a": 5.297, "c": 17.456}, "sites": [["K", "6c", 0, 0, 0.21], ["Zr", "3a", 0, 0, 0], ["B", "6c", 0, 0, 0.404], ["O", "18h", 0.15, 0.85, 0.5955]], "relaxed_in": "r²SCAN", "starting_structure": "a measured one from the Crystallography Open Database"}, "values": {"host_band_gap_eV": 5.3, "stable_charges": [1, -1], "transition_levels": [{"charges": "+1/-1", "above_valence_band_eV": 3.4, "below_conduction_band_eV": 1.9}]}, "ground_state": {"method": "r²SCAN", "program": "our DFT code", "energy_above_hull_meV_per_atom": 0, "magnetic_order": "none"}, "notes_on_the_results": {"notes": ["VASP then ran HSE06 on three of the defect's structures and on the perfect cell, with the atoms held. Those are the states that were stable in r²SCAN or might become so, and the hybrid hasn't tested any other charge. The valence-band top is the perfect cell's highest level, moved by r²SCAN's step from its k-point to the true top, and the gap of 5.3 eV is HSE06's by our DFT code.", "As the Fermi level rises through the gap, the defect's charge goes from +1 to −1. (+1/−1) lies 3.40 eV above the valence-band top and 1.90 eV below the conduction-band bottom. It takes more than one electron at once (negative U), and there the charge 0 lies 1.42 eV higher.", "Counting from the valence-band top, the study from r²SCAN's energies, in the same gap, has (+1/−1) at 3.26 eV.", "At a charge of +1, it has 1 O at 1.03 Å, and one O atom has moved 0.8 Å towards it. At a charge of −1, it has 1 B at 1.27 Å.", "HSE06 often makes so wide a gap too narrow, by a few tenths of an eV or, in the widest, by over 2 eV, so levels may lie further from one edge or both than is given, and one just inside the true gap may be missed."]}, "run_times": {"this_property": ["Our DFT code, r²SCAN single point (11 atoms, 108 k-points): 6 s on 4 vCPUs (Intel Xeon).", "Our DFT code, HSE06 single point with band energies (11 atoms, 50 k-points, bands at 1 k-point): 9 s on 16 vCPUs (AMD EPYC).", "Our DFT code, r²SCAN single point with band energies (11 atoms, 196 k-points, bands at 4 k-points): 6 s on 4 vCPUs (Intel Xeon).", "Our DFT code, r²SCAN DFPT Γ-point phonons, permittivity and Born charges with their ground state (11 atoms, 108 k-points, further k-points of its own for the field's response): 14 s on 16 vCPUs (Intel Xeon).", "pydefect, finite-size charge corrections, 11 runs: 2 to 4 s each on 4 vCPUs (AMD EPYC), summing to 31 s.", "Its runs, timed or not, include those on the perfect crystal, and the semilocal search for the defect's structures."]}}